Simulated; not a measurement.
{"formula": "Sr2MgSi2O7", "space_group": "P-42_1m", "property": "Raman spectrum", "method": {"name": "harmonic modes at Γ, from force constants, Born charges and Raman tensors by perturbation theory in r²SCAN, with Placzek's formula for a powder's areas at 532 nm and 300 K, off resonance", "program": "The DFT code, with our own scripts for the modes, their symmetries and their areas", "known_error": "In our tests on 40 insulators, half of 110 measured Raman lines were met within 1.4%, and nine in ten within 7%; the line of largest area was the one that is measured strongest in 8 of 10 crystals (whose spectra we took from memory), and no efficiency was set against a measured one."}, "notes": ["Strongest means of largest area. Widths aren't calculated, and a narrow line may stand taller.", "Only a few kinds of bond are examined in naming a mode's motion, so it may also stretch others.", "The remaining notes are on the crystal's structure and ground state.", "The gap in r²SCAN is typically 20 to 30% too narrow, by our tests."], "caution": "The crystal's structure or ground state is in some doubt; see the notes after the results.", "structure": {"cell": {"a": 8.013, "c": 5.163}, "sites": [["Sr", "4e", 0.1653, 0.6653, 0.492], ["Mg", "2a", 0, 0, 0], ["Si", "4e", 0.3613, 0.8613, 0.0561], ["O", "2c", 0, 0.5, 0.8369], ["O", "4e", 0.3601, 0.8601, 0.7454], ["O", "8f", 0.0794, 0.1899, 0.8019]], "relaxed_in": "r²SCAN", "starting_structure": "a measured one from the Crystallography Open Database"}, "values": {"lines_allowed_by_symmetry": 45, "strongest_line_cm-1": 901, "strongest_line_percent_of_area": 31, "strongest_line_efficiency_1e-9_per_cm_per_sr": 23, "total_efficiency_1e-9_per_cm_per_sr": 72, "lines": [{"frequency_cm-1": 80, "symmetry": "B1", "area_percent_of_strongest": 15, "kinetic_energy_and_motion": "Sr 96%"}, {"frequency_cm-1": 88, "symmetry": "E", "area_percent_of_strongest": "<1", "kinetic_energy_and_motion": "Sr 58%, O 32%"}, {"frequency_cm-1": 114, "symmetry": "A1", "area_percent_of_strongest": "<1", "kinetic_energy_and_motion": "Sr 100%"}, {"frequency_cm-1": 128, "symmetry": "E", "area_percent_of_strongest": "<1", "kinetic_energy_and_motion": "Sr 80%"}, {"frequency_cm-1": 135, "symmetry": "E", "area_percent_of_strongest": 3, "kinetic_energy_and_motion": "Sr 47%, O 37%"}, {"frequency_cm-1": 152, "symmetry": "B1", "area_percent_of_strongest": 4, "kinetic_energy_and_motion": "O 79%, Si 19%; turns Si₂O₇ groups"}, {"frequency_cm-1": 154, "symmetry": "A1", "area_percent_of_strongest": 3, "kinetic_energy_and_motion": "Sr 84%"}, {"frequency_cm-1": 163, "symmetry": "B2", "area_percent_of_strongest": "<1", "kinetic_energy_and_motion": "Sr 76%, O 18%"}, {"frequency_cm-1": 168, "symmetry": "E", "area_percent_of_strongest": "<1", "kinetic_energy_and_motion": "O 51%, Si 25%"}, {"frequency_cm-1": 195, "symmetry": "E", "area_percent_of_strongest": 3, "kinetic_energy_and_motion": "O 78%, Si 17%"}, {"frequency_cm-1": 203, "symmetry": "A1", "area_percent_of_strongest": 2, "kinetic_energy_and_motion": "O 60%, Si 34%; shifts Si₂O₇ groups"}, {"frequency_cm-1": 203, "symmetry": "B1", "area_percent_of_strongest": 5, "kinetic_energy_and_motion": "Mg 58%, O 38%"}, {"frequency_cm-1": 206, "symmetry": "E", "area_percent_of_strongest": 2, "kinetic_energy_and_motion": "Sr 45%, O 42%"}, {"frequency_cm-1": 212, "symmetry": "B2", "area_percent_of_strongest": 2, "kinetic_energy_and_motion": "Sr 60%, O 25%"}, {"frequency_cm-1": 222, "symmetry": "E", "area_percent_of_strongest": 12, "kinetic_energy_and_motion": "O 75%, Mg 19%"}, {"frequency_cm-1": 245, "symmetry": "A1", "area_percent_of_strongest": 2, "kinetic_energy_and_motion": "O 82%; bends Si₂O₇ groups"}, {"frequency_cm-1": 257, "symmetry": "B2", "area_percent_of_strongest": 1, "kinetic_energy_and_motion": "O 76%; bends Si₂O₇ groups"}, {"frequency_cm-1": 280, "symmetry": "B1", "area_percent_of_strongest": "<1", "kinetic_energy_and_motion": "O 98%; bends Si₂O₇ groups"}, {"frequency_cm-1": 294, "symmetry": "B2", "area_percent_of_strongest": "<1", "kinetic_energy_and_motion": "Mg 47%, O 33%"}, {"frequency_cm-1": 307, "symmetry": "A1", "area_percent_of_strongest": "<1", "kinetic_energy_and_motion": "O 94%; bends Si₂O₇ groups"}, {"frequency_cm-1": 314, "symmetry": "E", "area_percent_of_strongest": 50, "kinetic_energy_and_motion": "O 87%; bends Si₂O₇ groups"}, {"frequency_cm-1": 353, "symmetry": "E", "area_percent_of_strongest": 2, "kinetic_energy_and_motion": "O 56%, Mg 34%; bends Si₂O₇ groups"}, {"frequency_cm-1": 364, "symmetry": "B2", "area_percent_of_strongest": "<1", "kinetic_energy_and_motion": "O 80%, Si 16%; bends Si₂O₇ groups"}, {"frequency_cm-1": 386, "symmetry": "E", "area_percent_of_strongest": "<1", "kinetic_energy_and_motion": "O 56%, Mg 41%"}, {"frequency_cm-1": 443, "symmetry": "B1", "area_percent_of_strongest": 6, "kinetic_energy_and_motion": "O 71%, Si 28%; bends Si₂O₇ groups"}, {"frequency_cm-1": 460, "symmetry": "E", "area_percent_of_strongest": "<1", "kinetic_energy_and_motion": "O 71%, Si 24%; bends Si₂O₇ groups"}, {"frequency_cm-1": 469, "symmetry": "A1", "area_percent_of_strongest": 9, "kinetic_energy_and_motion": "O 98%; bends Si₂O₇ groups"}, {"frequency_cm-1": 484, "symmetry": "B2", "area_percent_of_strongest": "<1", "kinetic_energy_and_motion": "O 88%; bends Si₂O₇ groups"}, {"frequency_cm-1": 502, "symmetry": "E", "area_percent_of_strongest": "<1", "kinetic_energy_and_motion": "O 69%, Si 18%; bends Si₂O₇ groups"}, {"frequency_cm-1": 503, "symmetry": "B1", "area_percent_of_strongest": 1, "kinetic_energy_and_motion": "O 52%, Mg 39%; stretches Mg–O"}, {"frequency_cm-1": 567, "symmetry": "E", "area_percent_of_strongest": 1, "kinetic_energy_and_motion": "O 55%, Mg 29%, Si 16%; bends Si₂O₇ groups"}, {"frequency_cm-1": 588, "symmetry": "A1", "area_percent_of_strongest": 13, "kinetic_energy_and_motion": "O 71%, Si 29%; bends Si₂O₇ groups"}, {"frequency_cm-1": 600, "symmetry": "E", "area_percent_of_strongest": "<1", "kinetic_energy_and_motion": "O 64%, Mg 22%; bends Si₂O₇ groups"}, {"frequency_cm-1": 609, "symmetry": "B2", "area_percent_of_strongest": "<1", "kinetic_energy_and_motion": "O 73%; bends Si₂O₇ groups"}, {"frequency_cm-1": 649, "symmetry": "A1", "area_percent_of_strongest": 63, "kinetic_energy_and_motion": "Si 51%, O 49%; stretches Si–O symmetrically"}, {"frequency_cm-1": 667, "symmetry": "B2", "area_percent_of_strongest": "<1", "kinetic_energy_and_motion": "Si 53%, O 46%; stretches Si–O symmetrically"}, {"frequency_cm-1": 841, "symmetry": "E", "area_percent_of_strongest": "<1", "kinetic_energy_and_motion": "O 86%; stretches Si–O"}, {"frequency_cm-1": 901, "symmetry": "A1", "area_percent_of_strongest": 100, "kinetic_energy_and_motion": "O 79%, Si 21%; stretches Si–O symmetrically"}, {"frequency_cm-1": 903, "symmetry": "B2", "area_percent_of_strongest": "<1", "kinetic_energy_and_motion": "O 77%, Si 23%; stretches Si–O symmetrically"}, {"frequency_cm-1": 918, "symmetry": "B1", "area_percent_of_strongest": "<1", "kinetic_energy_and_motion": "O 59%, Si 40%; stretches Si–O antisymmetrically"}, {"frequency_cm-1": 924, "symmetry": "E", "area_percent_of_strongest": 3, "kinetic_energy_and_motion": "O 57%, Si 43%; stretches Si–O antisymmetrically"}, {"frequency_cm-1": 970, "symmetry": "E", "area_percent_of_strongest": "<1", "kinetic_energy_and_motion": "O 62%, Si 38%; stretches Si–O antisymmetrically"}, {"frequency_cm-1": 991, "symmetry": "A1", "area_percent_of_strongest": 11, "kinetic_energy_and_motion": "O 55%, Si 45%; stretches Si–O antisymmetrically"}, {"frequency_cm-1": 994, "symmetry": "B2", "area_percent_of_strongest": "<1", "kinetic_energy_and_motion": "O 53%, Si 47%; stretches Si–O antisymmetrically"}, {"frequency_cm-1": 1007, "symmetry": "E", "area_percent_of_strongest": "<1", "kinetic_energy_and_motion": "O 78%, Si 22%; stretches Si–O antisymmetrically"}], "optical_modes_by_where_symmetry_allows_them": {"Raman": "10A1 + 7B1", "Raman and infrared": "10B2 + 18E", "neither Raman nor infrared": "6A2"}, "mean_electronic_permittivity": 2.71}, "ground_state": {"method": "r²SCAN", "program": "dft", "energy_above_hull_meV_per_atom": 0, "magnetic_order": "none"}, "notes_on_the_results": {"notes": ["In the vibration at 901 cm⁻¹, with the largest move of an atom taken as 0.1 Å, the first-order changes of length include −0.07 to +0.11 Å for Si–O (1.60 to 1.67 Å long, and changing most at 1.63), −0.07 Å for Mg–O (1.94 Å long) and −0.05 to +0.01 Å for Sr–O (2.55 to 2.78 Å long, and changing most at 2.57).", "For the three strongest lines, the sites with at least 15% of the kinetic energy are: O3 (56%), O2 (22%) and Si (21%) in the A1 line at 901 cm⁻¹; Si (51%), O1 (21%) and O3 (16%) in the A1 line at 649 cm⁻¹; O2 (52%) and O3 (30%) in the E line at 314 cm⁻¹. An element's sites are numbered in the structure's order.", "Polar modes are given at their transverse frequencies, with only the Raman area that is scattered within about 15 cm⁻¹ of those. Their longitudinal and oblique waves scatter at other frequencies, up to 1076 cm⁻¹, and are left out of the lines, the total and the shares.", "A separate calculation of its harmonic spectrum, by frozen waves, found no imaginary mode at its own wavevectors.", "The remaining notes are on the crystal's structure and ground state.", "Learned potentials relaxed some other structures of this formula and put them higher, and DFT didn't calculate them, so one may still be lower."]}, "run_times": {"this_property": ["r²SCAN DFPT Γ-point phonons, permittivity and Born charges with their ground state (24 atoms, 24 k-points, further k-points of its own for the field's response): 62 s on 16 vCPUs (AMD EPYC).", "r²SCAN DFPT Raman tensors and χ⁽²⁾ with their ground state (24 atoms, 12 k-points, 36-point k-mesh for the density and further k-points of its own for the field's response): 64 s on 16 vCPUs (AMD EPYC).", "Together these used 34 vCPU-minutes."]}}